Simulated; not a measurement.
{"formula": "TiRuGe", "space_group": "Ima2", "property": "Seebeck coefficient against doping and temperature", "of": {"carriers": "electrons"}, "method": {"name": "Boltzmann equation at a constant relaxation time, on r²SCAN's bands with spin–orbit coupling", "program": "The DFT code and BoltzTraP2 26.3.1", "known_error": "In our tests on six undoped semimetals at 300 K, it had the wrong sign in four, and missed the measured coefficients by 9 to 177 μV/K. In later tests with the DFT code on ScAs and WSi₂, whose bands overlap by over 1 eV, it had the right signs, and missed their small coefficients by up to 7 μV/K. Our only test on a doped crystal whose bands overlap by over 0.1 eV in r²SCAN was Cu₃SbSe₄, which is really a semiconductor, and there it missed measured coefficients by up to 340 μV/K."}, "notes": ["BoltzTraP2 interpolated the bands from 713 k-points that symmetry leaves distinct, and misses further points near the edges by about 2 meV.", "Each mass is that of one parabolic band with as many electrons and the same conductivity or Seebeck coefficient. Those are of the electrons alone, and count the undoped crystal's own among them.", "The values without an axis are for grains of all orientations side by side.", "While one sign of carrier conducts, the coefficient depends on how the relaxation time changes with energy, and not on its length. The second set of values has scattering in proportion to the density of states, which in doped crystals missed measurements by more, nearly always falling short, and sometimes had the wrong sign. Among undoped semimetals it had the measured sign in CoSi, NbP, NbAs, TaAs and ScAs, but on r²SCAN's bands not in Fe₂VAl.", "Doping only moves the Fermi level in the static crystal's bands, which is crude at 10²¹ per cm³. Phonon drag and polarons are left out, and whether the crystal can be so doped or so heated isn't calculated."], "caution": "Some of these results are doubtful; see the notes after them.", "structure": {"cell": {"a": 7.189, "b": 11.316, "c": 6.558}, "sites": [["Ti", "4b", 0.25, 0.0015, 0], ["Ti", "4b", 0.25, 0.2275, 0.3481], ["Ti", "4b", 0.25, 0.6942, 0.8838], ["Ru", "4a", 0, 0, 0.3311], ["Ru", "8c", 0.04, 0.6259, 0.208], ["Ge", "4b", 0.25, 0.0363, 0.5901], ["Ge", "8c", 0.0059, 0.6673, 0.5802]], "relaxed_in": "r²SCAN", "starting_structure": "a calculated one from the Materials Project"}, "values": {"net_doping_per_cm3": [1e+18, 1e+19, 1e+20, 1e+21], "seebeck_coefficient_microvolt_per_K": {"300 K": [1, 1, 1, -1], "600 K": [-3, -3, -3, -6], "900 K": [-9, -9, -9, -10]}, "seebeck_coefficient_with_scattering_by_density_of_states_microvolt_per_K": {"300 K": [10, 10, 10, 6], "600 K": [-2, -2, -1, 0], "900 K": [-10, -10, -9, -3]}, "seebeck_coefficient_by_axis_microvolt_per_K": {"a": {"300 K": [-5, -5, -5, -8], "600 K": [-12, -12, -12, -16], "900 K": [-18, -18, -18, -19]}, "b": {"300 K": [-2, -2, -2, -2], "600 K": [-1, -1, -1, -1], "900 K": [-2, -2, -2, -2]}, "c": {"300 K": [24, 24, 25, 33], "600 K": [29, 29, 30, 33], "900 K": [23, 23, 23, 24]}}, "conductivity_over_relaxation_time_1e18_per_ohm_m_s": {"300 K": [59, 59, 59, 59], "600 K": [59, 59, 59, 60], "900 K": [60, 60, 60, 61]}, "conductivity_over_relaxation_time_by_axis_1e18_per_ohm_m_s": {"a": {"300 K": [110, 110, 110, 120], "600 K": [110, 110, 120, 120], "900 K": [120, 120, 120, 120]}, "b": {"300 K": [32, 32, 33, 33], "600 K": [33, 33, 33, 33], "900 K": [33, 33, 33, 33]}, "c": {"300 K": [32, 32, 31, 26], "600 K": [31, 30, 30, 27], "900 K": [30, 30, 30, 28]}}, "undoped_seebeck_coefficient_microvolt_per_K": {"300 K": 1, "600 K": -3, "900 K": -9}, "undoped_seebeck_coefficient_with_scattering_by_density_of_states_microvolt_per_K": {"300 K": 10, "600 K": -2, "900 K": -10}, "undoped_seebeck_coefficient_by_axis_microvolt_per_K": {"a": {"300 K": -5, "600 K": -12, "900 K": -18}, "b": {"300 K": -2, "600 K": -1, "900 K": -2}, "c": {"300 K": 24, "600 K": 29, "900 K": 23}}, "undoped_conductivity_over_relaxation_time_1e18_per_ohm_m_s": {"300 K": 59, "600 K": 59, "900 K": 60}, "undoped_conductivity_over_relaxation_time_by_axis_1e18_per_ohm_m_s": {"a": {"300 K": 110, "600 K": 110, "900 K": 120}, "b": {"300 K": 32, "600 K": 33, "900 K": 33}, "c": {"300 K": 32, "600 K": 31, "900 K": 30}}, "undoped_carriers_of_each_sign_per_cm3": {"300 K": 1.2e+21, "600 K": 1.4e+21, "900 K": 1.7e+21}, "fermi_level_above_the_conduction_band_bottom_eV": {"300 K": [0.3, 0.3, 0.3, 0.34], "600 K": [0.29, 0.3, 0.3, 0.34], "900 K": [0.3, 0.3, 0.3, 0.34]}, "conductivity_mass_in_electron_masses": {"300 K": [1.0, 1.0, 1.1, 1.2], "600 K": [1.1, 1.1, 1.2, 1.3], "900 K": [1.4, 1.4, 1.4, 1.5]}, "seebeck_mass_in_electron_masses": {"300 K": [1.3, 1.3, 1.3, 1.6], "600 K": [1.3, 1.3, 1.3, 1.4], "900 K": [1.3, 1.3, 1.3, 1.3]}, "highest_power_factor_over_relaxation_time_1e10_W_per_m_K2_s": {"300 K": 0.0031, "600 K": 0.19, "900 K": 0.56}, "doping_at_that_power_factor_per_cm3": {"300 K": 1e+21, "600 K": 1e+21, "900 K": 1e+21}, "seebeck_coefficient_at_that_power_factor_microvolt_per_K": {"300 K": -1, "600 K": -6, "900 K": -10}, "overlap_of_these_bands_eV": 0.49}, "ground_state": {"method": "r²SCAN", "program": "dft", "energy_above_hull_meV_per_atom": 7, "magnetic_order": "none"}, "notes_on_the_results": {"notes": ["The undoped crystal's own electrons and holes change the coefficient by 10 μV/K or more up to 10²¹ per cm³ at 300 K, up to 10²¹ at 600 K and up to 10²¹ at 900 K, and the second set's often at heavier doping and lower temperature too. Those values, of which some even have their sign reversed, hang on the overlap, and on giving electrons and holes the same relaxation time. HSE06 gives these bands no gap.", "The bands have an overlap of 0.49 eV, against an overlap of 0.46 eV without spin–orbit coupling. A narrow gap or an overlap can change much with the method, and these results with it.", "Within 0.3 eV of their bottom, the conduction bands have minima at a point near k = (0, 0.75, 0.17) (4 valleys). Here k is in the reciprocal axes of the conventional cell. Valleys with a barrier of under 15 meV between them count as one.", "If the real crystal has a gap, even HSE06 may leave it too narrow or closed, since the structure was relaxed without one, which can move the bonds that set it.", "The undoped values hang on the overlap, and the coefficient above all on the assumption that electrons and holes have the same relaxation time.", "The highest power factor is sought among the dopings of 10¹⁷ to 10²¹ per cm³ that give the coefficient the carriers' own sign, and leave the Fermi level within 0.5 eV of the overlap. At 300, 600 and 900 K it is still rising at one of those limits. At 300, 600 and 900 K its coefficient is under 100 μV/K in size, so the carriers' own conduction of heat would leave a poor thermoelectric.", "The remaining notes are on the crystal's structure and ground state.", "Learned potentials relaxed some other structures of this formula and put them higher, and DFT didn't calculate them, so one may still be lower."]}, "run_times": {"this_property": ["r²SCAN+SOC single point with band energies, 7 runs (18 atoms, 240 k-points): from 88 s (bands at 33 k-points) to 3.3 min (bands at 129 k-points) on 16 vCPUs (AMD EPYC), summing to 18 min.", "BoltzTraP2, band interpolation and Boltzmann transport (18 atoms, 46 bands, 713 irreducible k-points): 33 s on 4 vCPUs (Intel Xeon).", "BoltzTraP2, band interpolation and search for valleys (18 atoms, 46 bands, 713 irreducible k-points): 16 s on 4 vCPUs (Intel Xeon).", "Together these used 4.8 vCPU-hours."]}}